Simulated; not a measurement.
{"formula": "KLiSO4", "space_group": "P31c", "property": "Raman spectrum", "method": {"name": "harmonic modes at Γ, from force constants, Born charges and Raman tensors by perturbation theory in r²SCAN, with Placzek's formula for a powder's areas at 532 nm and 300 K, off resonance", "program": "The DFT code, with our own scripts for the modes, their symmetries and their areas", "known_error": "In our tests on 40 insulators, half of 110 measured Raman lines were met within 1.4%, and nine in ten within 7%; the line of largest area was the one that is measured strongest in 8 of 10 crystals (whose spectra we took from memory), and no efficiency was set against a measured one."}, "notes": ["Strongest means of largest area. Widths aren't calculated, and a narrow line may stand taller.", "Only a few kinds of bond are examined in naming a mode's motion, so it may also stretch others.", "Polar modes are given at their transverse frequencies, with only the Raman area that is scattered within about 15 cm⁻¹ of those. Their longitudinal and oblique waves scatter at other frequencies, and are left out of the lines, the total and the shares.", "Stability away from Γ wasn't calculated.", "The remaining notes are on the crystal's structure and ground state.", "The gap in r²SCAN is typically 20 to 30% too narrow, by our tests."], "structure": {"cell": {"a": 5.11, "c": 8.706}, "sites": [["K", "2a", 0, 0, 0], ["Li", "2b", "1/3", "2/3", 0.1872], ["S", "2b", "1/3", "2/3", 0.7984], ["O", "2b", "1/3", "2/3", 0.9685], ["O", "6c", 0.0575, 0.3945, 0.7432]], "relaxed_in": "r²SCAN", "starting_structure": "a calculated one from the Materials Project"}, "values": {"lines_allowed_by_symmetry": 19, "strongest_line_cm-1": 1008, "strongest_line_percent_of_area": 58, "strongest_line_efficiency_1e-9_per_cm_per_sr": 55, "total_efficiency_1e-9_per_cm_per_sr": 95, "lines": [{"frequency_cm-1": 40, "symmetry": "E", "area_percent_of_strongest": null, "kinetic_energy_and_motion": "O 97%; turns SO₄ groups"}, {"frequency_cm-1": 68, "symmetry": "E", "area_percent_of_strongest": 3, "kinetic_energy_and_motion": "O 76%, S 20%; shifts SO₄ groups"}, {"frequency_cm-1": 107, "symmetry": "E", "area_percent_of_strongest": "<1", "kinetic_energy_and_motion": "K 90%"}, {"frequency_cm-1": 129, "symmetry": "E", "area_percent_of_strongest": "<1", "kinetic_energy_and_motion": "K 68%, O 22%"}, {"frequency_cm-1": 132, "symmetry": "A1", "area_percent_of_strongest": "<1", "kinetic_energy_and_motion": "K 72%, O 18%"}, {"frequency_cm-1": 134, "symmetry": "E", "area_percent_of_strongest": 6, "kinetic_energy_and_motion": "O 78%; turns SO₄ groups"}, {"frequency_cm-1": 217, "symmetry": "A1", "area_percent_of_strongest": 5, "kinetic_energy_and_motion": "O 98%; turns SO₄ groups"}, {"frequency_cm-1": 403, "symmetry": "A1", "area_percent_of_strongest": "<1", "kinetic_energy_and_motion": "Li 87%"}, {"frequency_cm-1": 409, "symmetry": "E", "area_percent_of_strongest": 1, "kinetic_energy_and_motion": "Li 53%, O 46%"}, {"frequency_cm-1": 415, "symmetry": "E", "area_percent_of_strongest": 8, "kinetic_energy_and_motion": "Li 56%, O 43%"}, {"frequency_cm-1": 471, "symmetry": "E", "area_percent_of_strongest": 2, "kinetic_energy_and_motion": "O 62%, Li 36%; bends SO₄ groups"}, {"frequency_cm-1": 474, "symmetry": "E", "area_percent_of_strongest": 9, "kinetic_energy_and_motion": "O 66%, Li 32%; bends SO₄ groups"}, {"frequency_cm-1": 617, "symmetry": "A1", "area_percent_of_strongest": 8, "kinetic_energy_and_motion": "O 69%, S 26%; bends SO₄ groups"}, {"frequency_cm-1": 626, "symmetry": "E", "area_percent_of_strongest": 10, "kinetic_energy_and_motion": "O 72%, S 23%; bends SO₄ groups"}, {"frequency_cm-1": 629, "symmetry": "E", "area_percent_of_strongest": 4, "kinetic_energy_and_motion": "O 71%, S 23%; bends SO₄ groups"}, {"frequency_cm-1": 1008, "symmetry": "A1", "area_percent_of_strongest": 100, "kinetic_energy_and_motion": "O 99%; stretches S–O symmetrically"}, {"frequency_cm-1": 1115, "symmetry": "E", "area_percent_of_strongest": 9, "kinetic_energy_and_motion": "O 56%, S 44%; stretches S–O antisymmetrically"}, {"frequency_cm-1": 1116, "symmetry": "A1", "area_percent_of_strongest": 3, "kinetic_energy_and_motion": "O 57%, S 43%; stretches S–O antisymmetrically"}, {"frequency_cm-1": 1116, "symmetry": "E", "area_percent_of_strongest": 2, "kinetic_energy_and_motion": "O 56%, S 44%; stretches S–O antisymmetrically"}], "optical_modes_by_where_symmetry_allows_them": {"Raman and infrared": "6A1 + 13E", "neither Raman nor infrared": "7A2"}, "mean_electronic_permittivity": 2.19}, "ground_state": {"method": "r²SCAN", "program": "dft", "energy_above_hull_meV_per_atom": 0, "magnetic_order": "none"}, "notes_on_the_results": {"notes": ["Its lines under 50 cm⁻¹ aren't counted among the strongest, in the shares or in the efficiencies. They lie close to the laser's own line, and their areas go nearly as the inverse square of an unsure frequency. As calculated, and in percent of the strongest line above 50 cm⁻¹, the area is 2 at 40 cm⁻¹.", "In the vibration at 1008 cm⁻¹, with the largest move of an atom taken as 0.1 Å, the first-order changes of length include +0.08 to +0.10 Å for S–O (1.48 Å long), −0.10 to −0.07 Å for Li–O (1.90 to 1.92 Å long) and −0.06 to −0.01 Å for K–O (2.84 to 2.96 Å long, and changing most at 2.84).", "For the three strongest lines above 50 cm⁻¹, the sites with at least 15% of the kinetic energy are: O2 (79%) and O1 (20%) in the A1 line at 1008 cm⁻¹; O2 (57%) and S (23%) in the E line at 626 cm⁻¹; O2 (56%) and S (44%) in the E line at 1115 cm⁻¹. An element's sites are numbered in the structure's order."]}, "run_times": {"this_property": ["r²SCAN DFPT Γ-point phonons, permittivity and Born charges with their ground state (14 atoms, 48 k-points, further k-points of its own for the field's response): 17 s on 16 vCPUs (AMD EPYC).", "r²SCAN DFPT Raman tensors and χ⁽²⁾ with their ground state (14 atoms, 18 k-points, 48-point k-mesh for the density and further k-points of its own for the field's response): 32 s on 16 vCPUs (Intel Xeon).", "Together these used 13 vCPU-minutes."]}}